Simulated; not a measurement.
{"formula": "Sr8Bi4OF2", "space_group": "I4/mmm", "property": "refractive index and optical absorption", "method": {"name": "r²SCAN with spin–orbit coupling, by independent particles, with the shift that would give HSE06's gap without the coupling, and without excitons, local fields or phonons", "program": "dft", "known_error": "In our tests it missed 15 measured gaps of compounds of Tl, Pb or Bi by 0.4 eV on average, mostly too low, and eight refractive indices were 4% too high."}, "notes": ["Each transition is smeared by 0.1 eV, which limits how well an onset is placed.", "The remaining notes are on the crystal's structure and ground state.", "Without spin–orbit coupling, the gap in r²SCAN+rVV10 of a compound of Pb, Bi or Po can be far wider than the real one, as it is in PbTe and Bi₂Te₃.", "With spin–orbit coupling a gap in r²SCAN+rVV10 is usually too narrow, so it needn't be nearer the real one than the gap without."], "caution": "Some of these results are doubtful; see the notes after them.", "structure": {"cell": {"a": 4.954, "c": 36.17}, "sites": [["Sr", "4c", 0, 0.5, 0], ["Sr", "4d", 0, 0.5, 0.25], ["Sr", "4e", 0, 0, 0.0823], ["Sr", "4e", 0, 0, 0.34], ["Bi", "4e", 0, 0, 0.1778], ["Bi", "4e", 0, 0, 0.4328], ["O", "2a", 0, 0, 0], ["F", "4e", 0, 0, 0.2711]], "relaxed_in": "r²SCAN+rVV10", "starting_structure": "a calculated one, made by putting other elements into a structure from the Materials Project or the Crystallography Open Database and relaxing it with the learned potential PET-OMat"}, "values": {"refractive_index_at_long_wavelengths": 2.84, "electronic_permittivity": 8.05, "refractive_index_at_589_nm": 3.32, "refractive_index_at_589_nm_by_polarisation": {"across c": 3.31, "along c": 3.36}, "birefringence_at_long_wavelengths": 0.133, "birefringence_at_589_nm": 0.059, "abbe_number": null, "onset_of_direct_absorption_at_1_per_μm_eV": 1.11, "onset_above_band_gap_eV": 0.19, "onset_of_direct_absorption_at_10_per_μm_eV": 2.01, "direct_absorption_at_589_nm_per_μm": 12, "efficiency_of_an_ideal_solar_cell_0.5_μm_thick_by_direct_absorption_percent": 25.5}, "ground_state": {"method": "r²SCAN+rVV10", "program": "dft", "energy_above_hull_meV_per_atom": 18, "magnetic_order": "none"}, "notes_on_the_results": {"notes": ["Every transition is moved up by 0.17 eV, which without the coupling would make the least direct gap 1.44 eV, as in HSE06. The coupling narrows r²SCAN's least direct gap by 0.52 eV, to 0.75 eV, which the shift makes 0.92 eV. It narrows r²SCAN's band gap by 0.52 eV, and the same change turns the 1.44 eV in HSE06 into 0.92 eV.", "Some polarisation reaches 1 per μm at 1.07 eV, and at 1.69 eV all of them do, a spread of 0.61 eV. By axis, it is first reached at 1.07 eV across c and 1.69 eV along c.", "Up to 8 eV, the mean ε₂, smoothed, has a peak of 9.8 at 3.0 eV.", "Light of 589 nm lies above the direct gap, so the index there is the real part of a complex one, which we haven't tested and which can change fast with the wavelength. The mean index rises by 0.1873 from 656 to 486 nm, for an Abbe number of 12.4, which doesn't count, since the crystal absorbs at or near those wavelengths.", "Sunlight (AM1.5G) offers 52.0 mA/cm² above the band gap of 0.92 eV, of which a film 500 nm thick on a mirror, with no reflection at its front, absorbs 44.0. With only the radiative loss of a perfect absorber with that gap, a film's efficiency would be 25.5%.", "Without the coupling, by the same functional and shift, absorption would reach 1 per μm at 1.56 eV, which is 0.12 eV above its band gap of 1.44 eV; the spread between polarisations would be 0.55 eV; at 589 nm the absorption would be 7.9 per μm and the index 3.32; a film's efficiency would be 28.8%."]}, "run_times": {"this_property": ["r²SCAN single point, 2 runs (15 atoms): 9 s (25 k-points) and 14 s (81 k-points) on 4 vCPUs (AMD EPYC).", "r²SCAN single point with band energies, 2 runs (15 atoms, 25 k-points): 10 s (bands at 4 k-points) and 19 s (bands at 31 k-points) on 4 vCPUs (AMD EPYC).", "HSE06 single point with band energies (15 atoms, 49 k-points, bands at 3 k-points): 51 s on 16 vCPUs (AMD EPYC).", "r²SCAN+SOC single point with band energies (15 atoms, 25 k-points, with a search for the band edges over many further k-points): 17 s on 16 vCPUs (AMD EPYC).", "r²SCAN+SOC single point with independent-particle optics (15 atoms, 81 k-points, 2,187-point k-mesh for the optics, 236 empty bands): 48 min on 32 vCPUs (AMD EPYC).", "r²SCAN single point with independent-particle optics (15 atoms, 81 k-points, 2,187-point k-mesh for the optics, 118 empty bands): 3.9 min on 16 vCPUs (AMD EPYC).", "r²SCAN single point with independent-particle optics (15 atoms, 49 k-points, 118 empty bands): 5.0 min on 4 vCPUs (AMD EPYC).", "Together these used 27 vCPU-hours."]}}